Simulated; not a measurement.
{"formula": "Zr6CoAs2", "space_group": "P-62m", "property": "Raman spectrum", "method": {"name": "harmonic modes at Γ, from force constants by perturbation theory in r²SCAN", "program": "The DFT code, with our own scripts for the modes and their symmetries", "known_error": "In our tests on 8 metals, half of 23 measured Raman lines were met within 2.1%, but three were 13 to 15% off."}, "notes": ["Only a few kinds of bond are examined in naming a mode's motion, so it may also stretch others.", "The lines' areas aren't calculated.", "The k-points can move a metal's low modes far: in our tests a denser mesh raised one by half in one metal, and made a large imaginary one real in another.", "The remaining notes are on the crystal's structure and ground state.", "r²SCAN puts the magnetic metals Cr, Fe and Co too low in energy beside many of their compounds, so one that has been made can seem unstable, most of all where that element is among its competing phases."], "caution": "Some of these results are doubtful; see the notes after them.", "values": {"lines_allowed_by_symmetry": 10, "strongest_line_cm-1": null, "strongest_line_percent_of_area": null, "strongest_line_efficiency_1e-9_per_cm_per_sr": null, "total_efficiency_1e-9_per_cm_per_sr": null, "lines": [{"frequency_cm-1": 123, "symmetry": "E′", "kinetic_energy_and_motion": "Zr 61%, Co 28%"}, {"frequency_cm-1": 132, "symmetry": "E″", "kinetic_energy_and_motion": "Zr 100%"}, {"frequency_cm-1": 136, "symmetry": "E′", "kinetic_energy_and_motion": "Zr 51%, As 43%"}, {"frequency_cm-1": 152, "symmetry": "A1′", "kinetic_energy_and_motion": "Zr 100%"}, {"frequency_cm-1": 166, "symmetry": "E″", "kinetic_energy_and_motion": "Zr 100%"}, {"frequency_cm-1": 189, "symmetry": "E′", "kinetic_energy_and_motion": "Zr 63%, As 21%, Co 16%"}, {"frequency_cm-1": 204, "symmetry": "E′", "kinetic_energy_and_motion": "Zr 51%, Co 37%"}, {"frequency_cm-1": 211, "symmetry": "E′", "kinetic_energy_and_motion": "As 53%, Zr 41%; stretches Zr–As"}, {"frequency_cm-1": 223, "symmetry": "E′", "kinetic_energy_and_motion": "Zr 60%, As 40%; stretches Zr–As"}, {"frequency_cm-1": 231, "symmetry": "A1′", "kinetic_energy_and_motion": "Zr 100%"}], "optical_modes_by_where_symmetry_allows_them": {"Raman": "2A1′ + 2E″", "infrared": "3A2″", "Raman and infrared": "6E′", "neither Raman nor infrared": "A1″ + 2A2′"}}, "structure": {"cell": {"a": 7.508, "c": 3.568}, "sites": [["Zr", "3f", 0.4137, 0, 0], ["Zr", "3g", 0.7538, 0, 0.5], ["Co", "1a", 0, 0, 0], ["As", "2d", "1/3", "2/3", 0.5]], "relaxed_in": "r²SCAN", "starting_structure": "a calculated one from the Materials Project"}, "ground_state": {"method": "r²SCAN", "program": "dft", "energy_above_hull_meV_per_atom": 11, "magnetic_order": "none"}, "notes_on_the_results": {"notes": ["In r²SCAN the crystal has no gap, so any laser would be in resonance.", "A separate calculation of its harmonic spectrum, by frozen waves, found no imaginary mode at its own wavevectors."]}, "run_times": {"this_property": ["r²SCAN DFPT Γ-point phonons with their ground state (9 atoms, 686 k-points): 18 min on 16 vCPUs (AMD EPYC)."]}}